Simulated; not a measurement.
{"formula": "BiO2", "space_group": "Pnna", "property": "relaxed structure and formation energy", "method": {"name": "r²SCAN", "program": "dft", "known_error": "On oxides and halides in our tests, it missed measured formation enthalpies by 0.07 eV per atom and volumes by 1% on average. Its competing phases and elements may have used any of our builds. Put on one zero, their energies agreed within 0.13 meV per atom in nine of ten, but about one magnetic run in fifty ended in another state."}, "notes": ["The values with spin–orbit coupling rest on a further run, with no atom moved. All the others leave it out. In our tests on four compounds of Pb, formation energies lay 0.12 eV per atom below measured enthalpies on average without the coupling, and 0.03 below with it.", "The hull is built from a list of measured and predicted phases of these elements, in the same method. Most of those were relaxed by a learned potential and then loosely by DFT, which in a few left the potential's cell as it was.", "Without spin–orbit coupling, which lowers free atoms of Tl, Pb, Bi and Po, the cohesive energy is too high.", "A label such as Bi1 counts that element's sites, in the structure's order.", "The formation energy is relative to rhombohedral Bi and O₂ molecules.", "The gap in r²SCAN is typically 20 to 30% too narrow, by our tests."], "caution": "Some of these results are doubtful; see the notes after them.", "structure": {"cell": {"a": 5.805, "b": 12.079, "c": 5.096}, "sites": [["Bi", "4c", 0.25, 0, 0.2237], ["Bi", "4d", 0.6313, 0.25, 0.25], ["O", "8e", 0.0761, 0.0951, 0.9255], ["O", "8e", 0.1283, 0.6792, 0.0047]], "relaxed_in": "r²SCAN", "before_relaxation": {"source": "a guess, made by putting other elements into another crystal's structure, and relaxing or resizing it with learned potentials", "space_group": "Pnna", "cell": {"a": 5.827, "b": 12.082, "c": 5.09}, "sites": [["Bi", "4c", 0.25, 0, 0.2246], ["Bi", "4d", 0.6269, 0.25, 0.25], ["O", "8e", 0.0735, 0.0951, 0.926], ["O", "8e", 0.1339, 0.6788, 0.0063]]}}, "values": {"formation_energy_eV_per_atom": -1.099, "energy_above_hull_meV_per_atom": 1, "cohesive_energy_eV_per_atom": 3.75, "band_gap_eV": 1.56, "gap_is_direct": false, "least_direct_gap_eV": 1.6, "density_g_per_cm3": 8.96, "volume_Å3_per_atom": 14.89, "magnetic_order": "none", "formation_energy_with_spin_orbit_eV_per_atom": -0.94, "band_gap_with_spin_orbit_eV": 1.53, "least_direct_gap_with_spin_orbit_eV": 1.56, "dimensions_of_bonding": 3, "is_polar": false, "nearest_neighbours_Å": {"Bi–O": 2.09}, "neighbours": {"Bi1": "6 O (2 at 2.16, 2 at 2.34 and 2 at 2.66 Å)", "Bi2": "6 O (2 at 2.09, 2 at 2.10 and 2 at 2.14 Å) [BiO₆ octahedron, angles 78 to 102°]", "O1": "3 Bi (1 at 2.10, 1 at 2.16 and 1 at 2.34 Å)", "O2": "3 Bi (1 at 2.09, 1 at 2.14 and 1 at 2.66 Å, the nearest two 132° apart)"}, "shortest_distances_of_other_pairs_Å": {"Bi–Bi": 3.69}, "lowest_mixture_of_other_formulas": [{"formula": "Bi4O7", "space_group": "P-1", "share_of_atoms": 0.917, "formation_energy_eV_per_atom": -1.197, "structure_is_from": "the Materials Project"}, {"formula": "O2", "space_group": "C2/m", "share_of_atoms": 0.083, "formation_energy_eV_per_atom": -0.028, "structure_is_from": "the Materials Project"}], "energy_above_that_mixture_meV_per_atom": 1}, "measured": ["Measured on BiO2 (C2/c): band gap 2.0 eV (powder).", "Measured on Bi2O4 (monoclinic, C2/c): optical gap 2.0 eV (powder, UV-Vis diffuse reflectance).", "Measured on BiO2 (C2/c): optical gap 2.0 eV (at an unstated temperature).", "Measured on BiO2 (P21/m): volume 23.80 Å³/atom (298 K, diffraction)."], "notes_on_the_results": {"notes": ["A learned potential took the relaxation's first steps, and DFT finished it. Its relaxation looked for no distortion of lower symmetry, except any that an order of spins or orbitals brings. A separate calculation of its harmonic phonons, in the same method, gave an imaginary mode. That may mean that the crystal would distort at 0 K. These values are for the structure as given.", "Through its 6 O, Bi1 shares edges with 4 Bi, and corners with 4 Bi (Bi–O–Bi 119 to 135°). Through its 6 O, Bi2 shares edges with 2 Bi, and corners with 8 Bi (Bi–O–Bi 119 to 135°).", "Another structure of this formula, a measured one (COD 9009765) in space group C2/c, lies 2 meV per atom below the crystal, which counts as a tie, and its volume is about 4% smaller.", "The relaxed crystal is itself among the listed phases, one built by analogy with a form of SbO₂.", "No moments survive from a start with parallel spins.", "The band gap is indirect, from the zone-boundary point k = (0, 0.5, 0.5) to Γ. The least direct gap lies at Γ. Here k is in the reciprocal axes of the conventional cell."]}, "run_times": {"relaxation_and_ground_state": ["The learned potential PET-MAD, first guess at the structure, which DFT may not use (24 atoms): 15 s on 4 vCPUs (AMD EPYC).", "r²SCAN single point, 2 runs (24 atoms): 17 s (18 k-points) and 26 s (24 k-points, spin-polarised) on 4 vCPUs (AMD EPYC).", "r²SCAN single point (24 atoms, 120 k-points): 11 s on 16 vCPUs (AMD EPYC).", "r²SCAN relaxation (24 atoms, 24 k-points, 6 steps): 11 s on 16 vCPUs (AMD EPYC).", "r²SCAN single point with band energies, 2 runs (24 atoms, 24 k-points): 10 s (bands at 31 k-points) and 13 s (bands at 56 k-points) on 16 vCPUs (AMD EPYC).", "r²SCAN+SOC single point with band energies (24 atoms, 18 k-points, bands at 14 k-points): 18 s on 16 vCPUs (AMD EPYC).", "Together these used 21 vCPU-minutes."]}}